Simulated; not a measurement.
{"formula": "BaRu4B4", "space_group": "P4_2/n", "property": "orbital make-up of the electronic states", "method": {"name": "r²SCAN, with Löwdin's projections of the states", "program": "our DFT code", "known_error": "In our tests on 61 crystals, our DFT code and VASP agreed within 0.05 eV on a centre and 1 point on a share nine times in ten, but another choice of orbitals often changes a share by 10 to 60% of itself, and typically moves a centre by 0.1 eV, or by 0.3 for an early metal's d and 0.7 for a metal's p."}, "notes": ["Our DFT code projects the states on free atoms' orbitals, made orthogonal by Löwdin's method, and our own script averages over energy, so counts and shares are approximate.", "A shell's centre is the mean energy of the middle 80% of its filled states, over all its element's atoms, and its marks are the means around their 10% and 90% points. Its count includes its share of the bonds, so a formally empty shell has one too.", "Energies are from the Fermi level, and states are counted down to −12 eV, or −17 for Ba 5p and B 2p. A shell may have gaps between its marks, so its centre is a mean and needn't be a level. Weight in a distant band can pull a mark far out, and the centre too.", "Densities of states are of both spins, and are converged to about 5%, except beside narrow peaks and in dips. Those at the Fermi level are averaged over about 0.1 eV, so beside a steep edge they take in its tail.", "The rest of the states lies in shells that aren't named, such as most elements' outer s, or in no orbital, as between the atoms. Most metals' empty p shells aren't projected on, so their neighbours' counts and shares take in part of that weight.", "The empty d shell of Ba is projected on for the shares, and not for the counts.", "The d shell of Ba is wide enough to take in part of the neighbours' states, so its weight at the Fermi level can be too high.", "These states are calculated without spin–orbit coupling, which would split Ba 5p."], "structure": {"origin_choice": 2, "cell": {"a": 7.696, "c": 3.973}, "sites": [["Ba", "2a", 0.25, 0.25, 0.25], ["Ru", "8g", 0.1058, 0.644, 0.1424], ["B", "8g", 0.0387, 0.9169, 0.1428]], "relaxed_in": "r²SCAN", "starting_structure": "a calculated one from the Alexandria database"}, "values": {"filled_shells": {"Ba 5p": {"electrons_per_atom": 5.9, "centre_eV": -12.44, "lower_mark_eV": -13.0, "upper_mark_eV": -8.4}, "Ru 4d": {"electrons_per_atom": 7.2, "centre_eV": -2.81, "lower_mark_eV": -5.8, "upper_mark_eV": -0.6}, "B 2p": {"electrons_per_atom": 2.4, "centre_eV": -3.89, "lower_mark_eV": -7.8, "upper_mark_eV": -1.2}}, "states_at_the_fermi_level_per_eV_per_atom": 0.73, "mean_states_per_eV_per_atom_in_ranges_from_the_fermi_level": {"−1.5 to 0 eV": 0.75, "−0.3 to 0 eV": 0.68, "0 to 0.3 eV": 0.65, "0 to 1.5 eV": 0.36}, "shares_at_the_fermi_level_percent": {"Ru 4d": 76, "B 2p": 13, "Ba 5d": 5, "the rest": 6}, "states_at_the_fermi_level_per_eV_per_atom_of_its_element": {"Ba 5d": 0.33, "Ru 4d": 1.24, "B 2p": 0.21}}, "ground_state": {"method": "r²SCAN", "program": "our DFT code", "energy_above_hull_meV_per_atom": 74, "magnetic_order": "none"}, "notes_on_the_results": {"notes": ["Within 1.5 eV of the Fermi level the density of states, per eV and atom and averaged over about 0.1 eV, is highest (0.99) at −1.45 eV. Within 1.5 eV of the Fermi level it is lowest (0.079) at +0.50 eV."]}, "run_times": {"this_property": ["Our DFT code, r²SCAN single point with density of states, 2 runs (18 atoms, 225 k-points, 1,377-point k-mesh for the density of states): 35 to 36 s each on 16 vCPUs.", "Of these, the runs added for the analysis of the shells (methods run: r²SCAN) used 9.3 vCPU-minutes.", "Of these, the runs added for the analysis of the Fermi level (methods run: r²SCAN) used 9.6 vCPU-minutes.", "A calculation may also rest on runs that weren't added for it."]}}